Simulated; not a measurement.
{"material": "amorphous SiO₂/largely crystalline HfO₂ with an oxide layer of 50% B and 50% Ba, at 10.9×10¹⁴ cations/cm²", "family": "thinner and thicker dipole layers between amorphous silica and largely crystalline hafnia", "design": {"dopant": "B", "codopant": "Ba", "share": 50, "cations": 12}, "added_cations_1e14_per_cm2": {"B": 5.44, "Ba": 5.44}, "method": "Learned potentials made this structure. NEP89 quenched the two films, and PET-MAD relaxed them, and then, with every mass set to 25 u, melted the middle of the stack at 5000 K, held it at 3200 K for 4.5 ps, cooled it to 1400 K in 9 ps and then to 100 K, and relaxed it. r²SCAN at 500 eV (PAW, Γ point, dipole correction) then relaxed it for up to 12 steps, towards 0.12 eV/Å. Atoms tagged 0 stayed where the potentials put them, and those tagged 2 moved as one body. The undoped stacks' and crystalline oxides' values were calculated beforehand in the DFT code, with the same PAW files. A threshold shift is the vacuum step of a blank, which is the same stack with a layer of HfO₂, less this stack's. The blank's layer has as many cations as this one. What HSE06 adds to the blank is taken from a blank with eight. No cell was tested for whether bonds still join the silica to the hafnia.", "check_against_measurements": "At this dose the method failed its check. With La, Al and Y, mean shifts from the blank were 0.37 V off, where predicting no shift gives 0.29, though the three came out in the measured order. From the stack with no layer, which wasn't the check's zero, they were 0.20 V off. The measured values were interpolated or scaled from other doses, and the other elements and quantities are unchecked at this one. No measured shift was compared for B. No measured shift was compared for Ba.", "limits": "There is no silicon channel, gate metal or fixed charge, and the layer was put at the interface by hand. The potentials have no explicit long-range electrostatics. PET-MAD's energies favour large dipoles more than r²SCAN's do, so it probably exaggerates differences between layers. The slab's free faces can set its gap. The melt's height is fixed by an assumed volume for each oxide, which the added thickness mostly repeats.", "note": "This is one small glass. Its step scatters from glass to glass by 0.6 to 1.2 V, depending on the layer, so only the mean of many is a prediction. A state's shares are as the DFT code divides it among the atoms, and another division would give other shares.", "zero_of_the_shifts": "The blank only adds HfO₂ to HfO₂, which should shift nothing, yet its vacuum step lies 0.41 ± 0.05 V from that of the stack with no layer, for an unknown cause. So the zero of these shifts is unsure by about that much, and those from the blank were mostly more negative than the measured ones.", "threshold_shift_of_all_cells_V": {"mean": -1.171, "standard_error": 0.091, "cells": 126, "mean_from_the_stack_with_no_layer": -0.758}, "r2SCAN": {"vacuum_step_hafnia_less_silica_eV": -1.039, "slab_gap_eV": 3.76, "highest_filled_state_shares": {"Si": 0.03, "O": 0.96, "Hf": 0.0, "Ba": 0.02, "B": 0.0}, "lowest_empty_state_shares": {"Si": 0.0, "O": 0.39, "Hf": 0.6, "Ba": 0.0, "B": 0.0}, "threshold_shift_V": -0.276, "largest_force_left_eV_per_angstrom": 0.059, "dopants": {"B": {"effective_coordination_number": 3.07, "oxygen_bond_angstrom": 1.387, "share_of_its_oxygens_on_Si": 0.21, "share_of_its_oxygens_on_Hf": 0.68}, "Ba": {"effective_coordination_number": 5.38, "oxygen_bond_angstrom": 2.68, "share_of_its_oxygens_on_Si": 0.48, "share_of_its_oxygens_on_Hf": 0.52}}, "Si_O_Si_bridges": 42, "oxygens_on_one_Si": 12, "O_O_bonds": 0}, "structure_from_the_learned_potentials": {"cell_angstrom": [10.5, 10.5, 30.0], "elements": "Si Si Si Si O Si O O O O O O O O Si O Si O O O O Si Si O Si O Si Si O Si O Si O O Si O O Si Si O Si O O O Si O Si O O O O O O O O Si O O O Si O O O O O O Si O O O Si O O O O Hf Hf Hf O O Hf O Hf O Hf O O Hf O O Hf Hf O O Hf Hf O O Hf Hf O O O O Hf O O Hf O Hf O O Hf O O O O O O O Hf O O O O Hf Hf O O O O O Hf Hf O O O O O O O O Hf Hf O Ba O Ba O O B Ba O B B O O B Ba O O Ba O O O O Ba B O B O", "tags": "101101010100101010011001100100000010100100011100110111110010110101011110122222222111122111122121111111221112212121212212111211212211122212122222111111111111111111111111111", "positions_angstrom": [[4.404, 7.272, 13.867], [0.029, 0.477, 6.041], [5.79, 1.254, 10.696], [1.255, 0.959, 9.663], [0.359, 4.674, 5.402], [3.212, 1.216, 12.236], [9.82, 3.483, 7.424], [7.382, 1.315, 11.144], [0.684, 6.24, 7.612], [3.262, 7.504, 14.944], [0.181, 1.954, 5.39], [3.672, 9.9, 7.693], [8.532, 10.45, 9.494], [10.15, 7.222, 5.413], [4.594, 3.852, 9.328], [7.643, 7.976, 5.491], [10.348, 6.109, 9.013], [6.54, 6.491, 7.289], [8.519, 3.264, 5.121], [5.429, 0.062, 9.624], [1.438, 8.158, 11.932], [5.299, 6.483, 8.301], [2.772, 0.63, 7.092], [3.123, 3.96, 9.974], [8.68, 1.482, 10.101], [7.267, 3.893, 7.343], [9.726, 9.904, 8.562], [2.029, 4.98, 10.585], [4.418, 3.445, 7.792], [9.18, 8.419, 5.917], [9.658, 9.838, 5.242], [4.358, 3.107, 6.222], [4.987, 6.878, 5.21], [2.139, 1.494, 8.32], [5.743, 1.666, 17.78], [1.559, 10.446, 6.25], [5.654, 8.294, 13.956], [0.732, 6.16, 5.982], [6.57, 6.749, 5.7], [5.271, 8.0, 8.922], [3.713, 6.039, 5.873], [9.44, 8.628, 7.536], [3.912, 6.239, 7.477], [5.429, 2.708, 10.089], [4.414, 9.387, 9.09], [2.599, 6.47, 10.301], [8.556, 4.02, 8.298], [9.779, 0.637, 7.486], [4.833, 0.973, 11.986], [6.155, 3.208, 17.719], [2.232, 6.563, 5.48], [10.34, 1.64, 10.286], [5.396, 5.301, 9.421], [9.475, 9.045, 12.099], [2.725, 0.252, 13.396], [10.353, 7.762, 11.68], [7.074, 5.351, 5.05], [8.817, 5.601, 8.621], [1.77, 4.652, 12.152], [9.993, 3.36, 5.813], [10.21, 7.392, 10.011], [2.302, 1.027, 10.881], [3.708, 4.437, 5.525], [0.692, 9.953, 9.282], [3.584, 1.677, 6.133], [9.642, 7.118, 16.124], [7.146, 3.866, 5.719], [0.605, 4.898, 9.811], [3.348, 9.006, 10.26], [8.318, 2.94, 9.476], [2.831, 7.788, 11.213], [5.812, 2.971, 5.488], [5.776, 4.126, 20.166], [0.749, 6.638, 24.897], [7.752, 6.638, 24.89], [4.252, 0.019, 23.419], [6.001, 2.684, 24.52], [7.751, 0.021, 23.421], [6.001, 4.154, 23.127], [9.503, 6.682, 22.934], [9.5, 2.683, 24.526], [9.979, 9.523, 16.164], [5.988, 9.564, 20.401], [1.211, 2.907, 20.482], [1.354, 4.488, 18.924], [6.002, 6.682, 22.934], [9.502, 4.154, 23.136], [6.054, 2.193, 21.03], [7.511, 5.997, 14.744], [4.126, 5.433, 21.207], [7.647, 4.078, 18.936], [7.752, 5.269, 23.417], [7.747, 3.831, 24.947], [0.416, 8.123, 21.0], [0.752, 5.271, 23.422], [9.941, 1.956, 20.15], [9.71, 4.592, 19.558], [6.841, 6.069, 18.832], [8.453, 0.038, 17.394], [2.537, 1.43, 20.826], [9.623, 1.59, 16.31], [0.374, 2.618, 18.186], [2.498, 1.434, 22.937], [2.5, 9.407, 23.136], [9.055, 9.172, 20.326], [7.293, 8.063, 20.973], [7.409, 9.576, 18.918], [0.749, 0.021, 23.423], [6.003, 1.431, 22.937], [6.015, 6.401, 20.7], [2.497, 6.685, 22.939], [0.958, 5.56, 21.3], [4.251, 5.27, 23.418], [7.801, 5.461, 21.303], [4.253, 6.636, 24.892], [4.07, 2.903, 21.097], [9.5, 9.406, 23.131], [4.252, 3.829, 24.945], [4.428, 0.243, 21.323], [6.002, 9.403, 23.13], [7.691, 6.515, 17.007], [0.695, 0.502, 21.225], [7.972, 2.73, 20.63], [0.751, 1.388, 24.898], [7.596, 0.103, 21.309], [9.596, 6.236, 20.72], [2.501, 2.683, 24.523], [1.546, 4.865, 17.028], [7.75, 9.08, 24.947], [0.748, 9.081, 24.948], [3.386, 4.198, 19.198], [9.738, 0.102, 19.087], [2.176, 7.19, 20.914], [2.5, 7.933, 24.524], [4.252, 9.078, 24.946], [0.751, 3.831, 24.95], [4.665, 7.972, 20.386], [7.751, 1.388, 24.896], [8.45, 4.751, 17.183], [4.25, 1.387, 24.892], [2.501, 4.156, 23.134], [9.5, 1.434, 22.94], [6.002, 7.932, 24.52], [9.5, 7.932, 24.52], [6.633, 0.726, 16.802], [1.662, 7.799, 16.907], [9.797, 6.489, 12.494], [4.64, 10.263, 15.047], [1.895, 6.529, 19.136], [9.226, 7.499, 19.205], [9.775, 2.254, 17.467], [0.217, 0.34, 13.852], [5.81, 6.12, 16.303], [3.187, 0.576, 17.726], [6.185, 5.954, 14.986], [0.867, 2.929, 13.547], [3.099, 2.783, 12.665], [9.221, 8.398, 16.165], [3.916, 4.303, 16.497], [5.176, 5.771, 14.029], [3.955, 7.359, 12.288], [10.049, 4.946, 14.62], [4.187, 1.536, 17.234], [2.786, 0.747, 19.004], [7.889, 8.63, 16.5], [5.788, 1.108, 19.328], [7.335, 7.438, 12.261], [4.22, 4.167, 20.352], [8.626, 2.196, 18.316], [1.864, 3.416, 12.814], [2.836, 10.11, 16.895]]}, "structure_after_r2SCAN": {"cell_angstrom": [10.5, 10.5, 30.0], "elements": "Si Si Si Si O Si O O O O O O O O Si O Si O O O O Si Si O Si O Si Si O Si O Si O O Si O O Si Si O Si O O O Si O Si O O O O O O O O Si O O O Si O O O O O O Si O O O Si O O O O Hf Hf Hf O O Hf O Hf O Hf O O Hf O O Hf Hf O O Hf Hf O O Hf Hf O O O O Hf O O Hf O Hf O O Hf O O O O O O O Hf O O O O Hf Hf O O O O O Hf Hf O O O O O O O O Hf Hf O Ba O Ba O O B Ba O B B O O B Ba O O Ba O O O O Ba B O B O", "tags": "101101010100101010011001100100000010100100011100110111110010110101011110122222222111122111122121111111221112212121212212111211212211122212122222111111111111111111111111111", "positions_angstrom": [[4.483, 7.3, 13.618], [0.029, 0.477, 6.041], [5.791, 1.278, 10.667], [1.247, 0.978, 9.662], [0.359, 4.674, 5.402], [3.218, 1.303, 12.219], [9.82, 3.483, 7.424], [7.377, 1.331, 11.132], [0.684, 6.24, 7.612], [3.346, 7.299, 14.72], [0.181, 1.954, 5.39], [3.672, 9.9, 7.693], [8.508, 10.465, 9.456], [10.15, 7.222, 5.413], [4.587, 3.875, 9.318], [7.643, 7.976, 5.491], [10.342, 6.134, 9.004], [6.54, 6.491, 7.289], [8.519, 3.264, 5.121], [5.464, 0.096, 9.578], [1.48, 8.246, 11.837], [5.299, 6.483, 8.301], [2.772, 0.63, 7.092], [3.102, 4.024, 9.907], [8.669, 1.48, 10.085], [7.267, 3.893, 7.343], [9.726, 9.904, 8.562], [2.04, 5.078, 10.51], [4.418, 3.445, 7.792], [9.18, 8.419, 5.917], [9.658, 9.838, 5.242], [4.358, 3.107, 6.222], [4.987, 6.878, 5.21], [2.139, 1.494, 8.32], [5.836, 2.082, 17.337], [1.559, 10.446, 6.25], [5.596, 8.463, 13.58], [0.732, 6.16, 5.982], [6.57, 6.749, 5.7], [5.282, 8.011, 8.902], [3.713, 6.039, 5.873], [9.44, 8.628, 7.536], [3.912, 6.239, 7.477], [5.42, 2.736, 10.085], [4.449, 9.413, 9.066], [2.528, 6.571, 10.1], [8.556, 4.02, 8.298], [9.779, 0.637, 7.486], [4.829, 1.002, 11.946], [6.239, 3.626, 17.287], [2.232, 6.563, 5.48], [10.321, 1.638, 10.294], [5.41, 5.307, 9.415], [9.514, 9.166, 11.946], [2.74, 0.377, 13.405], [10.394, 7.874, 11.586], [7.074, 5.351, 5.05], [8.817, 5.601, 8.621], [1.921, 4.834, 12.1], [9.993, 3.36, 5.813], [10.209, 7.468, 9.926], [2.275, 1.089, 10.889], [3.708, 4.437, 5.525], [0.692, 9.973, 9.28], [3.584, 1.677, 6.133], [9.828, 7.548, 15.834], [7.146, 3.866, 5.719], [0.573, 4.926, 9.829], [3.381, 9.087, 10.235], [8.315, 2.946, 9.477], [2.836, 7.818, 11.09], [5.812, 2.971, 5.488], [5.807, 4.469, 19.765], [0.81, 6.994, 24.476], [7.813, 6.994, 24.469], [4.312, 0.375, 22.999], [6.062, 3.039, 24.099], [7.812, 0.377, 23.0], [6.062, 4.51, 22.706], [9.564, 7.038, 22.514], [9.561, 3.039, 24.106], [10.166, 9.938, 15.871], [6.045, 9.913, 19.943], [1.245, 3.264, 20.111], [1.413, 4.805, 18.514], [6.063, 7.038, 22.513], [9.563, 4.51, 22.715], [6.065, 2.537, 20.611], [7.734, 6.411, 14.528], [4.157, 5.791, 20.792], [7.683, 4.45, 18.557], [7.813, 5.625, 22.996], [7.808, 4.187, 24.526], [0.416, 8.463, 20.52], [0.812, 5.627, 23.002], [9.962, 2.33, 19.775], [9.778, 4.914, 19.202], [6.891, 6.426, 18.502], [8.54, 0.421, 16.987], [2.573, 1.799, 20.408], [9.671, 2.006, 15.91], [0.433, 2.952, 17.816], [2.559, 1.79, 22.516], [2.561, 9.763, 22.715], [9.097, 9.508, 19.895], [7.348, 8.416, 20.547], [7.45, 9.883, 18.438], [0.81, 0.377, 23.002], [6.064, 1.787, 22.516], [6.052, 6.759, 20.311], [2.558, 7.041, 22.518], [1.001, 5.93, 20.902], [4.312, 5.626, 22.998], [7.854, 5.808, 20.896], [4.314, 6.992, 24.472], [4.097, 3.269, 20.702], [9.561, 9.761, 22.71], [4.313, 4.184, 24.524], [4.53, 0.629, 20.884], [6.063, 9.759, 22.709], [7.907, 7.022, 16.814], [0.761, 0.838, 20.811], [7.998, 3.087, 20.242], [0.811, 1.744, 24.477], [7.67, 0.427, 20.868], [9.636, 6.577, 20.297], [2.562, 3.039, 24.102], [1.569, 5.18, 16.629], [7.81, 9.436, 24.527], [0.809, 9.437, 24.527], [3.442, 4.558, 18.787], [9.754, 0.474, 18.704], [2.219, 7.534, 20.495], [2.561, 8.289, 24.103], [4.313, 9.434, 24.526], [0.812, 4.187, 24.529], [4.721, 8.337, 19.974], [7.812, 1.744, 24.476], [8.564, 5.203, 16.885], [4.311, 1.742, 24.471], [2.562, 4.512, 22.713], [9.561, 1.79, 22.52], [6.062, 8.288, 24.099], [9.561, 8.288, 24.1], [6.763, 1.17, 16.364], [1.823, 8.155, 16.532], [9.865, 6.599, 12.387], [4.955, 10.473, 14.768], [1.929, 6.855, 18.74], [9.215, 7.807, 18.709], [9.83, 2.632, 17.086], [0.182, 0.618, 13.542], [6.006, 6.652, 16.057], [3.428, 0.888, 17.388], [6.423, 6.331, 14.791], [0.909, 3.094, 13.374], [3.168, 2.893, 12.57], [9.397, 8.818, 15.776], [4.031, 4.815, 16.109], [5.462, 5.935, 13.829], [3.957, 7.228, 12.073], [10.177, 5.157, 14.57], [4.288, 1.92, 16.803], [2.846, 1.202, 18.566], [8.032, 9.074, 15.956], [5.883, 1.487, 18.872], [7.419, 7.465, 12.07], [4.262, 4.522, 19.945], [8.685, 2.583, 17.933], [1.948, 3.568, 12.71], [3.348, 10.224, 16.755]]}, "run_times": ["melt and quench of 2 cells with the learned potential PET-MAD, 64 runs (171 atoms): 2,115 to 7,243 s each on 4 vCPUs (AMD EPYC, Intel Xeon).", "r²SCAN relaxation, 126 runs (171 atoms): 145 to 894 s each on 16 vCPUs (AMD EPYC, Intel Xeon).", "HSE06 single point, 4 runs (171 atoms): 556 to 896 s each on 16 vCPUs (AMD EPYC, Intel Xeon)."]}